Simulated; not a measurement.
{"formula": "MgCdS2", "space_group": "P-4m2", "property": "Raman spectrum", "method": {"name": "harmonic modes at Γ, from force constants, Born charges and Raman tensors by perturbation theory in r²SCAN, with Placzek's formula for a powder's areas at 532 nm and 300 K, off resonance", "program": "The DFT code, with our own scripts for the modes, their symmetries and their areas", "known_error": "In our tests on 40 insulators, half of 110 measured Raman lines were met within 1.4%, and nine in ten within 7%; the line of largest area was the one that is measured strongest in 8 of 10 crystals (whose spectra we took from memory), and no efficiency was set against a measured one."}, "notes": ["Strongest means of largest area. Widths aren't calculated, and a narrow line may stand taller.", "Only a few kinds of bond are examined in naming a mode's motion, so it may also stretch others.", "Stability away from Γ wasn't calculated.", "The remaining notes are on the crystal's structure and ground state.", "The gap in r²SCAN is typically 20 to 30% too narrow, by our tests."], "caution": "Some of these results are doubtful; see the notes after them.", "values": {"lines_allowed_by_symmetry": 14, "strongest_line_cm-1": 71, "strongest_line_percent_of_area": 48, "strongest_line_efficiency_1e-9_per_cm_per_sr": 110, "total_efficiency_1e-9_per_cm_per_sr": 230, "lines": [{"frequency_cm-1": 50, "symmetry": "E", "area_percent_of_strongest": null, "kinetic_energy_and_motion": "Cd 85%"}, {"frequency_cm-1": 71, "symmetry": "E", "area_percent_of_strongest": 100, "kinetic_energy_and_motion": "S 41%, Mg 32%, Cd 27%"}, {"frequency_cm-1": 115, "symmetry": "E", "area_percent_of_strongest": 15, "kinetic_energy_and_motion": "S 51%, Mg 47%"}, {"frequency_cm-1": 116, "symmetry": "A1", "area_percent_of_strongest": 30, "kinetic_energy_and_motion": "Cd 80%, S 16%"}, {"frequency_cm-1": 137, "symmetry": "B2", "area_percent_of_strongest": 1, "kinetic_energy_and_motion": "S 45%, Cd 28%, Mg 26%"}, {"frequency_cm-1": 236, "symmetry": "A1", "area_percent_of_strongest": 25, "kinetic_energy_and_motion": "S 48%, Mg 33%, Cd 19%; stretches Cd–S"}, {"frequency_cm-1": 241, "symmetry": "E", "area_percent_of_strongest": 9, "kinetic_energy_and_motion": "S 82%, Cd 17%; stretches Cd–S"}, {"frequency_cm-1": 261, "symmetry": "E", "area_percent_of_strongest": 15, "kinetic_energy_and_motion": "S 87%; stretches Cd–S"}, {"frequency_cm-1": 265, "symmetry": "B2", "area_percent_of_strongest": 3, "kinetic_energy_and_motion": "S 78%; stretches Cd–S"}, {"frequency_cm-1": 288, "symmetry": "B2", "area_percent_of_strongest": "<1", "kinetic_energy_and_motion": "S 99%; stretches Cd–S"}, {"frequency_cm-1": 329, "symmetry": "E", "area_percent_of_strongest": 8, "kinetic_energy_and_motion": "Mg 52%, S 48%; stretches Mg–S"}, {"frequency_cm-1": 339, "symmetry": "E", "area_percent_of_strongest": 1, "kinetic_energy_and_motion": "Mg 55%, S 45%; stretches Mg–S"}, {"frequency_cm-1": 361, "symmetry": "B2", "area_percent_of_strongest": "<1", "kinetic_energy_and_motion": "Mg 52%, S 46%; stretches Mg–S"}, {"frequency_cm-1": 371, "symmetry": "A1", "area_percent_of_strongest": 3, "kinetic_energy_and_motion": "Mg 63%, S 36%; stretches Mg–S"}], "optical_modes_by_where_symmetry_allows_them": {"Raman": "3A1", "Raman and infrared": "4B2 + 7E"}, "mean_electronic_permittivity": 4.53}, "structure": {"cell": {"a": 4.084, "c": 11.513}, "sites": [["Mg", "2g", 0, 0.5, 0.1194], ["Cd", "2g", 0, 0.5, 0.6309], ["S", "1a", 0, 0, 0], ["S", "1d", 0, 0, 0.5], ["S", "2f", 0.5, 0.5, 0.2376]], "relaxed_in": "r²SCAN", "starting_structure": "a calculated one from the Alexandria database"}, "ground_state": {"method": "r²SCAN", "program": "dft", "energy_above_hull_meV_per_atom": 19, "magnetic_order": "none"}, "notes_on_the_results": {"notes": ["Its lines under 50 cm⁻¹ aren't counted among the strongest, in the shares or in the efficiencies. They lie close to the laser's own line, and their areas go nearly as the inverse square of an unsure frequency. As calculated, and in percent of the strongest line above 50 cm⁻¹, the area is 40 at 50 cm⁻¹.", "For the three strongest lines above 50 cm⁻¹, the sites with at least 15% of the kinetic energy are: Mg (32%), Cd (27%), S3 (24%) and S1 (16%) in the E line at 71 cm⁻¹; Cd (80%) and S3 (16%) in the A1 line at 116 cm⁻¹; S3 (48%), Mg (33%) and Cd (19%) in the A1 line at 236 cm⁻¹. An element's sites are numbered in the structure's order.", "With a least direct gap of only 2.48 eV in r²SCAN, the Raman strengths are rough, and in our test a gap of 1.2 eV gave ZnO the wrong strongest line. They grow fast as a gap narrows, so any error in the gap shows in them, and a laser of 2.33 eV that is near the real gap, or above it, gives other strengths, by resonance.", "Polar modes are given at their transverse frequencies, with only the Raman area that is scattered within about 15 cm⁻¹ of those. Their longitudinal and oblique waves scatter at other frequencies, up to 404 cm⁻¹, and are left out of the lines, the total and the shares."]}, "run_times": {"this_property": ["r²SCAN DFPT Γ-point phonons, permittivity and Born charges with their ground state (8 atoms, 100 k-points, further k-points of its own for the field's response): 31 s on 16 vCPUs (AMD EPYC).", "r²SCAN DFPT Raman tensors and χ⁽²⁾ with their ground state (8 atoms, 72 k-points, 400-point k-mesh for the density and further k-points of its own for the field's response): 1.7 min on 16 vCPUs (Intel Xeon).", "Together these used 35 vCPU-minutes."]}}